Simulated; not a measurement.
{"formula": "CaNiSn2", "space_group": "Cmcm", "property": "relaxed structure and formation energy", "method": {"name": "r²SCAN", "program": "dft", "known_error": "On alloys and other crystals with few anions or none in our tests, it missed measured formation enthalpies by 0.05 eV per atom and volumes by 1.5% on average. Its competing phases and elements may have used one too. Put on one zero, their energies agreed within 0.13 meV per atom in nine of ten, but about one magnetic run in fifty ended in another state."}, "notes": ["A learned potential took the relaxation's first steps, and DFT finished it. No distortion of lower symmetry was looked for, except any that an order of spins or orbitals brings, so the crystal may be unstable against one.", "The values with spin–orbit coupling rest on a further run, with no atom moved. All the others leave it out.", "The hull is built from a list of measured and predicted phases of these elements, in the same method. Most of those were relaxed by a learned potential and then loosely by DFT, which in a few left the potential's cell as it was.", "In our tests the cohesive energies of 22 transition metals missed by 0.4 eV per atom on average, and a compound carries its elements' errors in proportion.", "The states at the Fermi level are averaged over about 0.1 eV.", "The formation energy is relative to fcc Ca, ferromagnetic fcc Ni and grey Sn.", "Our list of phases has no other structure of this formula, so none was compared.", "r²SCAN puts grey tin, the reference for Sn, about 0.1 eV per atom too far below white tin, the metal (against the real difference in Mehl et al., arXiv:2010.07168). So a metal's formation energy can be about 0.1 eV too high for each Sn atom, as our fit to measured intermetallics also finds, with a wide scatter. That changes its energy above the hull only where elemental Sn is a competing phase."], "values": {"formation_energy_eV_per_atom": -0.477, "energy_above_hull_meV_per_atom": 7, "cohesive_energy_eV_per_atom": 3.79, "band_gap_eV": 0.0, "states_at_fermi_level_per_eV_per_atom": 0.33, "unenhanced_sommerfeld_coefficient_mJ_per_K2_per_mol_of_atoms": 0.78, "density_g_per_cm3": 6.43, "volume_Å3_per_atom": 21.7, "magnetic_order": "none", "formation_energy_with_spin_orbit_eV_per_atom": -0.476, "band_gap_with_spin_orbit_eV": 0.0, "states_at_fermi_level_with_spin_orbit_per_eV_per_atom": 0.33, "dimensions_of_bonding": 3, "is_polar": false, "nearest_neighbours_Å": {"Ni–Sn": 2.66, "Ca–Ni": 3.04}, "neighbours": {"Ca": "3 Ni (1 at 3.04 and 2 at 3.34 Å), 10 Sn (4 at 3.19, 4 at 3.51 and 2 at 3.59 Å) and 2 Ca at 3.90 Å", "Ni": "6 Sn (4 at 2.66 and 2 at 2.68 Å) and 3 Ca (1 at 3.04 and 2 at 3.34 Å)", "Sn": "3 Ni (2 at 2.66 and 1 at 2.68 Å), 4 Sn (1 at 2.97, 2 at 3.15 and 1 at 3.47 Å) and 5 Ca (2 at 3.19, 2 at 3.51 and 1 at 3.59 Å)"}, "lowest_mixture_of_other_formulas": [{"formula": "Ni6Sn5", "space_group": "C2/c", "share_of_atoms": 0.458, "formation_energy_eV_per_atom": -0.226, "structure_is_from": "our own calculations"}, {"formula": "CaSn", "space_group": "Cmcm", "share_of_atoms": 0.417, "formation_energy_eV_per_atom": -0.75, "structure_is_from": "the Materials Project"}, {"formula": "CaSn2", "space_group": "R-3m", "share_of_atoms": 0.125, "formation_energy_eV_per_atom": -0.548, "structure_is_by_analogy": true}], "energy_above_that_mixture_meV_per_atom": 7}, "structure": {"cell": {"a": 4.209, "b": 11.281, "c": 7.31}, "sites": [["Ca", "4c", 0, 0.0598, 0.25], ["Ni", "4c", 0, 0.7902, 0.25], ["Sn", "8f", 0, 0.3492, 0.0467]], "relaxed_in": "r²SCAN", "before_relaxation": {"source": "a guess, made by putting other elements into another crystal's structure, and relaxing or resizing it with learned potentials", "space_group": "Cmcm", "cell": {"a": 4.239, "b": 11.165, "c": 7.25}, "sites": [["Ca", "4c", 0, 0.0613, 0.25], ["Ni", "4c", 0, 0.7905, 0.25], ["Sn", "8f", 0, 0.3504, 0.0465]]}}, "notes_on_the_results": {"notes": ["The relaxed crystal is itself among the listed phases, one built by analogy with a form of CaPdSn₂.", "No lower state came from starting with parallel or opposed spins."]}, "run_times": {"relaxation_and_ground_state": ["The learned potential PET-OMat, first guess at the structure, which DFT may not use (8 atoms): 12 s on 4 vCPUs (AMD EPYC).", "r²SCAN single point, 8 runs (8 atoms): from 16 s (240 k-points, light settings) to 47 s (240 k-points, spin-polarised, light settings) on 4 vCPUs (AMD EPYC), summing to 3.4 min.", "r²SCAN single point, 4 runs (16 atoms, spin-polarised, light settings): from 14 s (120 k-points) to 19 s (150 k-points) on 16 vCPUs (AMD EPYC), summing to 69 s.", "r²SCAN relaxation (8 atoms, 240 k-points, 7 steps): 28 s on 16 vCPUs (AMD EPYC).", "r²SCAN single point with band energies (8 atoms, 300 k-points, bands at 244 k-points): 18 s on 16 vCPUs (AMD EPYC).", "r²SCAN single point with density of states (8 atoms, 108 k-points, 864-point k-mesh for the density of states): 22 s on 4 vCPUs (AMD EPYC).", "r²SCAN+SOC single point with density of states (8 atoms, 108 k-points, 864-point k-mesh for the density of states): 26 s on 16 vCPUs (AMD EPYC).", "Together these used 53 vCPU-minutes."]}}